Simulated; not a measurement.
{"formula": "Mn2HfTiO6", "space_group": "R3", "property": "effective masses", "method": {"name": "r²SCAN+U without spin–orbit coupling or phonons, as the bare bands' conductivity masses, averaged over each edge's carriers at 300 K", "program": "The DFT code and BoltzTraP2 26.3.1"}, "notes": ["A carrier's mass is the harmonic mean over directions.", "The distance to the next band is the least at one k-point, among the states within 0.1 eV of the edge.", "A density-of-states mass is that of one band with both spins which would hold as many carriers.", "The moments are held in their order, which a real crystal may have lost at 300 K. Another order, even of nearly the same energy, can halve or double a heavy mass.", "These masses can depend strongly on the U, and with the same U two codes differed by a quarter in one of our tests. Real carriers in such a crystal may hop as small polarons, which are left out.", "Coordinates of k are in the reciprocal axes of the conventional cell.", "The remaining notes are on the crystal's structure and ground state.", "In our tests on oxides of divalent Mn or Ni, the gap in r²SCAN with a U was mostly too narrow, by up to 1.8 eV.", "r²SCAN+U can choose the wrong magnetic order, or give one to a crystal that really has none."], "caution": "Some of these results are doubtful; see the notes after them.", "values": {"electron_mass_mₑ": 4.7, "electron_masses_by_direction_mₑ": {"in the ab plane": 5.0, "along c": 4.1}, "electron_density_of_states_mass_mₑ": 12, "effective_density_of_conduction_states_at_300_K_per_cm3": 1.1e+21, "conduction_bottom_at": "zone-boundary point k = (0, 0.5, 1)", "distance_to_the_next_conduction_band_of_its_spin_eV": 0.0, "distance_to_the_conduction_bottom_of_the_other_spin_eV": 0.07, "hole_mass_mₑ": 5.9, "hole_masses_by_direction_mₑ": {"in the ab plane": 8.5, "along c": 3.6}, "hole_density_of_states_mass_mₑ": 6.6, "effective_density_of_valence_states_at_300_K_per_cm3": 4.2e+20, "valence_top_at": "near k = (0, 0, 0.16)", "distance_to_the_next_valence_band_of_its_spin_eV": 0.0, "distance_to_the_valence_top_of_the_other_spin_eV": 0.1}, "structure": {"cell": {"a": 5.298, "c": 14.039}, "sites": [["Mn", "3a", 0, 0, 0], ["Mn", "3a", 0, 0, 0.4982], ["Hf", "3a", 0, 0, 0.7177], ["Ti", "3a", 0, 0, 0.2178], ["O", "9b", 0.0483, 0.3365, 0.2829], ["O", "9b", 0.0561, 0.6976, 0.7864]], "relaxed_in": "r²SCAN+U (U = 1.7 eV on Mn and 1.4 eV on Ti)", "starting_structure": "a calculated one from the Alexandria database"}, "ground_state": {"method": "r²SCAN+U", "program": "dft", "energy_above_hull_meV_per_atom": 36, "magnetic_order": "ferrimagnetic"}, "notes_on_the_results": {"notes": ["The remaining notes are on the crystal's structure and ground state.", "Its opposed Mn moments are equal, as in an antiferromagnet, and it counts as ferrimagnetic only because no symmetry relates their sites."], "on_the_method": {"known_error": "We have no test on magnets or on bands as narrow as its electrons' and holes', whose masses depend strongly on the functional and the U, and whose real carriers often hop as small polarons."}}, "run_times": {"this_property": ["r²SCAN+U single point with band energies, 5 runs (10 atoms, 432 k-points, spin-polarised): from 16 s (bands at 78 k-points) to 32 s (bands at 320 k-points) on 16 vCPUs (AMD EPYC), summing to 2.2 min.", "BoltzTraP2, band interpolation and Boltzmann transport (10 atoms, 10 bands, 601 irreducible k-points): 15 s on 4 vCPUs (AMD EPYC).", "Together these used 36 vCPU-minutes."]}}